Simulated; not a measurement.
{"formula": "RbYS2", "space_group": "R-3m", "property": "quasiparticle band gap", "method": {"name": "G₀W₀ from r²SCAN, without phonons or spin–orbit coupling, but for the values that name the coupling", "program": "dft", "known_error": "In our tests on 44 semiconductors without heavy atoms, none an oxide, G₀W₀ from r²SCAN missed the measured band gap by 0.15 eV on average, and was more often too wide."}, "notes": ["For the gap with spin–orbit coupling, each band edge is moved as the coupling moves it in r²SCAN.", "Excitons absorb light below this gap: by some tens of meV in a covalent semiconductor, by up to several tenths of an eV in an oxide, and by 1 to 4 eV where molecular ions or separate groups, such as NO₂⁻ or VO₄³⁻, hold them.", "The DFT code gives the quasiparticle levels, and our own scripts extrapolate them in plane waves and k-points and interpolate them onto a denser mesh of k-points.", "Coordinates of k are in the reciprocal axes of the conventional cell."], "caution": "Some of these results are doubtful; see the notes after them.", "values": {"band_gap_eV": 4.06, "gap_type": "indirect", "valence_top_at": "Γ", "conduction_bottom_at": "zone-boundary point k = (0, 0.5, 1)", "least_direct_gap_eV": 4.8, "least_direct_gap_at": "zone-boundary point k = (0, 0.5, 1)", "numerical_error_eV": 0.07, "quasiparticle_weight_at_valence_top": 0.78, "quasiparticle_weight_at_conduction_bottom": 0.81, "gap_between_the_same_states_in_r²SCAN_eV": 2.69, "gap_between_the_same_states_with_bare_exchange_eV": 9.5, "band_gap_with_spin_orbit_eV": 4.02, "least_direct_gap_with_spin_orbit_eV": 4.76}, "measured": ["Measured on RbYS2 (R-3m): band gap 4.04 eV (doped, band edge in photoluminescence excitation)."], "structure": {"cell": {"a": 4.046, "c": 22.828}, "sites": [["Rb", "3a", 0, 0, 0], ["Y", "3b", 0, 0, 0.5], ["S", "6c", 0, 0, 0.2313]], "relaxed_in": "r²SCAN+rVV10", "starting_structure": "a measured one from the Crystallography Open Database"}, "ground_state": {"method": "r²SCAN+rVV10", "program": "dft", "energy_above_hull_meV_per_atom": 0, "band_gap_eV": 2.65, "magnetic_order": "none"}, "notes_on_the_results": {"notes": ["Those differ slightly, which adds to the error of any difference between the runs, and can by itself fail a check.", "G₀W₀ starts from r²SCAN without rVV10, whose gap on this structure is 2.69 eV.", "On 49 k-points, with the screening and the empty bands cut off at 100 eV, G₀W₀'s gap is an unconverged 3.85 eV. Extrapolating the mesh, from 32 and 49 points, changes that by +0.04 eV. Extrapolating the basis, by runs with harder PAW files and cutoffs of up to 400 eV on a coarser mesh, and by a remainder that is fitted to higher cutoffs in small cells, changes it by +0.17 eV. The numerical error is about ±0.07 eV, mostly from the basis."]}, "run_times": {"this_property": ["G₀W₀@r²SCAN quasiparticle energies with their ground state, 3 runs (4 atoms, 261 bands, 100 eV screening cutoff): from 6 s (4 k-points) to 11 s (49 k-points) on 4 vCPUs (Intel Xeon), summing to 26 s.", "G₀W₀@r²SCAN quasiparticle energies with their ground state, 3 runs (4 atoms, 4 k-points): from 24 s (535 bands, 165 eV screening cutoff) to 7.1 min (1,976 bands, 400 eV screening cutoff) on 4 vCPUs (Intel Xeon), summing to 8.7 min.", "r²SCAN+rVV10 single point with band energies (4 atoms, 100 k-points, bands at 11 k-points): 4 s on 4 vCPUs (Intel Xeon).", "r²SCAN single point, 2 runs (4 atoms): 4 s (100 k-points) and 6 s (392 k-points) on 4 vCPUs (AMD EPYC).", "r²SCAN single point with band energies, 2 runs (4 atoms, 100 k-points): 4 s (bands at 8 k-points) and 6 s (bands at 68 k-points) on 4 vCPUs (AMD EPYC).", "r²SCAN+SOC single point with band energies (4 atoms, 100 k-points, with a search for the band edges over many further k-points): 7 s on 16 vCPUs (Intel Xeon).", "Together these used 40 vCPU-minutes."]}}